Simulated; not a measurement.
{"formula": "Mg2SbN", "space_group": "R-3m", "property": "Mössbauer parameters", "of": {"nucleus": "121Sb"}, "method": {"name": "r²SCAN", "program": "dft", "known_error": "In our tests its isomer shifts missed 16 measured ones by 0.5 mm/s on average, and its quadrupole couplings missed 83 measured ones of various elements, three of them Sb's, by 10% in the median."}, "notes": ["The parameters are for atoms at rest. Velocities are for the γ ray of 37.13 keV. The coupling is eQVzz, for the ground level's tabulated quadrupole moment Q of −543 mb (Stone, IAEA, INDC(NDS)-0833, 2021).", "The isomer shift is against InSb, from the density at the nucleus by a straight line that is fitted to the measured shifts of 16 sites. In our tests that line put InSb itself at +0.47 mm/s, and not at zero. How well it ranks similar crystals hasn't been tested.", "Spin–orbit coupling is left out, which can move the gradients at and beside Sb. In our tests it moved some heavy elements' by next to nothing, and Bi's in Bi₂Se₃ by over half."], "structure": {"cell": {"a": 3.25, "c": 21.877}, "sites": [["Mg", "6c", 0, 0, 0.2129], ["Sb", "3a", 0, 0, 0], ["N", "3b", 0, 0, 0.5]], "relaxed_in": "r²SCAN", "starting_structure": "a calculated one from the Alexandria database"}, "values": {"sites": {"Sb": {"isomer_shift_mm_per_s": -2.11, "quadrupole_coupling_mm_per_s": 23.21, "Vzz_1e21_V_per_m2": -52.9, "asymmetry": 0, "Vzz_axis": "along c"}}}, "ground_state": {"method": "r²SCAN", "program": "dft", "energy_above_hull_meV_per_atom": 35, "magnetic_order": "none"}, "notes_on_the_results": {"notes": ["By Löwdin's projections, Sb's valence shell holds 1.86 s and 3.75 p electrons, of which the p orbital along the axis of Vzz holds 1.73 electrons, and the two across it 1.01 each on average. These counts move charge from anions to cations, so they compare only between sites with like neighbours, and to about 0.03 electron. In our tests such counts followed large changes of a gradient, but not always those of about 10%. In a few test crystals an s electron was worth about −19 mm/s of shift, and a p electron +1."]}, "run_times": {"this_property": ["r²SCAN single point with electric field gradients (4 atoms, 17,150 k-points): 13 s on 16 vCPUs (AMD EPYC).", "r²SCAN single point with electric field gradients (4 atoms, 6,250 k-points): 18 s on 4 vCPUs (AMD EPYC).", "r²SCAN single point (4 atoms, 3,200 k-points): 14 s on 4 vCPUs (AMD EPYC).", "Together these used 5.6 vCPU-minutes."]}}